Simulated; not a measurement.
{"material": "amorphous SiO₂/largely crystalline HfO₂ with an oxide layer of V, at 3.6×10¹⁴ cations/cm²", "family": "thinner and thicker dipole layers between amorphous silica and largely crystalline hafnia", "design": {"dopant": "V", "codopant": null, "share": 50, "cations": 4}, "added_cations_1e14_per_cm2": {"V": 3.63}, "method": "Learned potentials made this structure. NEP89 quenched the two films, and PET-MAD relaxed them, and then, with every mass set to 25 u, melted the middle of the stack at 5000 K, held it at 3200 K for 4.5 ps, cooled it to 1400 K in 9 ps and then to 100 K, and relaxed it. r²SCAN at 500 eV (PAW, Γ point, dipole correction) then relaxed it for up to 12 steps, towards 0.12 eV/Å. Atoms tagged 0 stayed where the potentials put them, and those tagged 2 moved as one body. The undoped stacks' and crystalline oxides' values were calculated beforehand in the DFT code, with the same PAW files. A threshold shift is the vacuum step of a blank, which is the same stack with a layer of HfO₂, less this stack's. The blank's layer has as many cations as this one. What HSE06 adds to the blank is taken from a blank with eight. No cell was tested for whether bonds still join the silica to the hafnia.", "check_against_measurements": "At this dose the method failed its check. With La, Al and Y, mean shifts from the blank were 0.165 V off, where predicting no shift gives 0.166, though the three came out in the measured order. From the stack with no layer, which wasn't the check's zero, they were 0.05 V off. The measured values were interpolated or scaled from other doses, and the other elements and quantities are unchecked at this one. No measured shift was compared for V.", "limits": "There is no silicon channel, gate metal or fixed charge, and the layer was put at the interface by hand. The potentials have no explicit long-range electrostatics. PET-MAD's energies favour large dipoles more than r²SCAN's do, so it probably exaggerates differences between layers. The slab's free faces can set its gap. The melt's height is fixed by an assumed volume for each oxide, which the added thickness mostly repeats.", "note": "This is one small glass. Its step scatters from glass to glass by 0.6 to 1.2 V, depending on the layer, so only the mean of many is a prediction. A state's shares are as the DFT code divides it among the atoms, and another division would give other shares.", "zero_of_the_shifts": "The blank only adds HfO₂ to HfO₂, which should shift nothing, yet its vacuum step lies 0.21 ± 0.05 V from that of the stack with no layer, for an unknown cause. So the zero of these shifts is unsure by about that much, and those from the blank were mostly more negative than the measured ones. This layer's mean shift is negative from the blank and positive from the stack with no layer, so the calculation doesn't show which way it moves a threshold.", "threshold_shift_of_all_cells_V": {"mean": -0.183, "standard_error": 0.064, "cells": 127, "mean_from_the_stack_with_no_layer": 0.032}, "r2SCAN": {"vacuum_step_hafnia_less_silica_eV": -1.63, "slab_gap_eV": 2.844, "highest_filled_state_shares": {"Si": 0.0, "O": 0.95, "Hf": 0.05, "V": 0.0}, "lowest_empty_state_shares": {"Si": 0.01, "O": 0.29, "Hf": 0.03, "V": 0.68}, "threshold_shift_V": 0.043, "largest_force_left_eV_per_angstrom": 0.089, "dopants": {"V": {"effective_coordination_number": 3.62, "oxygen_bond_angstrom": 1.696, "share_of_its_oxygens_on_Si": 0.27, "share_of_its_oxygens_on_Hf": 0.47}}, "Si_O_Si_bridges": 46, "oxygens_on_one_Si": 4, "O_O_bonds": 0}, "structure_from_the_learned_potentials": {"cell_angstrom": [10.5, 10.5, 28.0], "elements": "Si Si Si Si O Si O O O O O O O O Si O Si O O O O Si Si O Si O Si Si O Si O Si O O Si O O Si Si O Si O O O Si O Si O O O O O O O O Si O O O Si O O O O O O Si O O O Si O O O O Hf Hf Hf O O Hf O Hf O Hf O O Hf O O Hf Hf O O Hf Hf O O Hf Hf O O O O Hf O O Hf O Hf O O Hf O O O O O O O Hf O O O O Hf Hf O O O O O Hf Hf O O O O O O O O Hf Hf O O V O O O V O V O O V O O", "tags": "10110101010010101001100110010000001010010001110011011111001011010101111012222222211112211112212111111122111221212121221211121121221112221212222211111111111111", "positions_angstrom": [[5.475, 9.614, 12.42], [0.029, 0.477, 6.094], [4.288, 1.134, 10.818], [1.398, 1.062, 9.767], [0.359, 4.674, 5.455], [9.282, 2.509, 10.889], [9.82, 3.483, 7.477], [8.462, 1.246, 11.497], [0.684, 6.24, 7.665], [6.807, 9.572, 11.491], [0.181, 1.954, 5.443], [3.672, 9.9, 7.747], [10.224, 7.577, 9.985], [10.15, 7.222, 5.466], [4.428, 3.869, 9.408], [7.643, 7.976, 5.544], [10.312, 6.21, 9.055], [6.54, 6.491, 7.342], [8.519, 3.264, 5.174], [4.883, 10.49, 9.824], [1.474, 8.596, 11.885], [5.299, 6.483, 8.354], [2.772, 0.63, 7.145], [5.435, 1.355, 14.94], [8.245, 10.177, 11.131], [7.267, 3.893, 7.397], [9.726, 9.904, 8.615], [1.969, 5.041, 10.939], [4.418, 3.445, 7.846], [9.18, 8.419, 5.971], [9.658, 9.838, 5.295], [4.358, 3.107, 6.276], [4.987, 6.878, 5.264], [2.139, 1.494, 8.373], [0.165, 3.865, 13.1], [1.559, 10.446, 6.303], [4.254, 8.554, 12.08], [0.732, 6.16, 6.035], [6.57, 6.749, 5.754], [5.307, 8.001, 8.941], [3.713, 6.039, 5.926], [9.44, 8.628, 7.59], [3.912, 6.239, 7.53], [4.874, 2.584, 10.336], [4.243, 9.214, 9.072], [2.747, 6.406, 11.355], [8.556, 4.02, 8.352], [9.779, 0.637, 7.539], [4.849, 0.627, 12.263], [10.109, 6.945, 12.595], [2.232, 6.563, 5.533], [0.258, 2.067, 10.332], [5.336, 5.254, 9.452], [9.438, 9.338, 11.834], [8.407, 3.148, 9.689], [10.453, 8.122, 11.537], [7.074, 5.351, 5.104], [8.817, 5.601, 8.675], [9.464, 3.649, 12.031], [9.993, 3.36, 5.866], [0.618, 5.227, 10.064], [2.645, 1.032, 10.823], [3.708, 4.437, 5.578], [0.608, 10.135, 9.48], [3.584, 1.677, 6.187], [1.524, 4.265, 12.301], [7.146, 3.866, 5.772], [2.959, 4.19, 9.998], [2.98, 8.552, 9.823], [8.423, 10.029, 9.53], [2.896, 8.023, 11.347], [5.812, 2.971, 5.542], [4.027, 2.839, 18.764], [0.688, 6.622, 22.844], [7.692, 6.622, 22.836], [4.191, 0.003, 21.366], [5.94, 2.667, 22.466], [7.691, 0.005, 21.368], [5.941, 4.138, 21.074], [9.443, 6.666, 20.881], [9.44, 2.667, 22.473], [8.388, 6.865, 14.702], [7.67, 9.494, 17.712], [0.782, 0.109, 15.517], [0.368, 9.079, 16.9], [5.942, 6.666, 20.881], [9.441, 4.138, 21.082], [4.228, 9.508, 17.434], [1.413, 2.754, 16.235], [4.234, 5.547, 19.223], [5.923, 6.862, 18.78], [7.691, 5.253, 21.363], [7.687, 3.815, 22.894], [0.641, 5.503, 19.21], [0.691, 5.255, 21.369], [0.572, 4.283, 17.496], [7.685, 5.475, 19.247], [0.531, 7.958, 18.736], [4.362, 4.368, 17.464], [2.438, 1.499, 18.789], [10.38, 4.873, 14.346], [6.052, 3.034, 17.271], [2.437, 1.418, 20.884], [2.44, 9.391, 21.082], [9.521, 1.562, 18.729], [0.773, 0.306, 19.132], [0.384, 7.712, 15.328], [0.689, 0.005, 21.369], [5.942, 1.415, 20.883], [7.723, 4.142, 17.689], [2.437, 6.669, 20.885], [2.418, 5.385, 17.329], [4.191, 5.254, 21.365], [6.005, 0.198, 17.408], [4.192, 6.62, 22.839], [4.24, 8.005, 18.826], [9.44, 9.389, 21.077], [4.192, 3.812, 22.892], [4.121, 0.247, 19.244], [5.942, 9.387, 21.077], [5.929, 1.67, 18.777], [7.726, 0.283, 19.279], [9.075, 8.13, 17.127], [0.69, 1.372, 22.844], [9.403, 5.459, 17.262], [9.348, 6.859, 18.749], [2.44, 2.667, 22.469], [0.852, 2.824, 18.851], [7.689, 9.064, 22.894], [0.688, 9.065, 22.894], [7.578, 8.047, 19.122], [2.794, 1.452, 14.223], [2.365, 6.957, 18.712], [2.439, 7.917, 22.47], [4.191, 9.062, 22.893], [0.691, 3.815, 22.896], [9.354, 0.106, 17.308], [7.691, 1.372, 22.843], [2.338, 8.659, 17.384], [4.19, 1.37, 22.838], [2.441, 4.14, 21.08], [9.44, 1.418, 20.887], [5.941, 7.916, 22.466], [9.44, 7.916, 22.467], [7.722, 2.742, 19.124], [3.321, 0.888, 16.91], [5.482, 8.105, 15.131], [3.98, 3.527, 15.666], [6.037, 5.515, 17.285], [0.268, 2.354, 13.757], [4.033, 1.831, 15.46], [5.092, 6.64, 14.678], [1.247, 1.628, 14.985], [4.064, 8.968, 15.467], [6.071, 8.226, 16.926], [9.92, 6.662, 14.343], [9.372, 2.983, 17.233], [6.106, 9.155, 13.843]]}, "structure_after_r2SCAN": {"cell_angstrom": [10.5, 10.5, 28.0], "elements": "Si Si Si Si O Si O O O O O O O O Si O Si O O O O Si Si O Si O Si Si O Si O Si O O Si O O Si Si O Si O O O Si O Si O O O O O O O O Si O O O Si O O O O O O Si O O O Si O O O O Hf Hf Hf O O Hf O Hf O Hf O O Hf O O Hf Hf O O Hf Hf O O Hf Hf O O O O Hf O O Hf O Hf O O Hf O O O O O O O Hf O O O O Hf Hf O O O O O Hf Hf O O O O O O O O Hf Hf O O V O O O V O V O O V O O", "tags": "10110101010010101001100110010000001010010001110011011111001011010101111012222222211112211112212111111122111221212121221211121121221112221212222211111111111111", "positions_angstrom": [[5.436, 9.586, 12.438], [0.029, 0.477, 6.094], [4.268, 1.12, 10.833], [1.387, 1.06, 9.762], [0.359, 4.674, 5.455], [9.252, 2.489, 10.862], [9.82, 3.483, 7.477], [8.448, 1.228, 11.494], [0.684, 6.24, 7.665], [6.796, 9.565, 11.546], [0.181, 1.954, 5.443], [3.672, 9.9, 7.747], [10.228, 7.564, 9.98], [10.15, 7.222, 5.466], [4.425, 3.861, 9.408], [7.643, 7.976, 5.544], [10.314, 6.199, 9.051], [6.54, 6.491, 7.342], [8.519, 3.264, 5.174], [4.855, 10.457, 9.857], [1.452, 8.586, 11.88], [5.299, 6.483, 8.354], [2.772, 0.63, 7.145], [5.208, 1.138, 15.031], [8.228, 10.158, 11.14], [7.267, 3.893, 7.397], [9.726, 9.904, 8.615], [1.948, 5.007, 10.936], [4.418, 3.445, 7.846], [9.18, 8.419, 5.971], [9.658, 9.838, 5.295], [4.358, 3.107, 6.276], [4.987, 6.878, 5.264], [2.139, 1.494, 8.373], [0.116, 3.786, 13.046], [1.559, 10.446, 6.303], [4.221, 8.53, 12.062], [0.732, 6.16, 6.035], [6.57, 6.749, 5.754], [5.299, 7.998, 8.946], [3.713, 6.039, 5.926], [9.44, 8.628, 7.59], [3.912, 6.239, 7.53], [4.854, 2.564, 10.334], [4.222, 9.198, 9.074], [2.704, 6.381, 11.367], [8.556, 4.02, 8.352], [9.779, 0.637, 7.539], [4.818, 0.605, 12.284], [10.102, 6.911, 12.582], [2.232, 6.563, 5.533], [0.236, 2.06, 10.316], [5.334, 5.248, 9.451], [9.417, 9.308, 11.84], [8.375, 3.114, 9.66], [10.438, 8.101, 11.53], [7.074, 5.351, 5.104], [8.817, 5.601, 8.675], [9.411, 3.66, 11.974], [9.993, 3.36, 5.866], [0.605, 5.201, 10.054], [2.624, 1.023, 10.827], [3.708, 4.437, 5.578], [0.606, 10.13, 9.478], [3.584, 1.677, 6.187], [1.492, 4.203, 12.283], [7.146, 3.866, 5.772], [2.954, 4.181, 9.994], [2.956, 8.517, 9.806], [8.423, 10.01, 9.54], [2.863, 7.996, 11.334], [5.812, 2.971, 5.542], [3.851, 2.627, 18.836], [0.516, 6.427, 22.901], [7.519, 6.426, 22.894], [4.019, -0.192, 21.423], [5.768, 2.472, 22.524], [7.518, -0.191, 21.425], [5.768, 3.943, 21.131], [9.27, 6.471, 20.938], [9.267, 2.472, 22.53], [8.308, 6.739, 14.626], [7.501, 9.3, 17.755], [0.518, -0.036, 15.523], [0.194, 8.9, 16.922], [5.769, 6.47, 20.938], [9.269, 3.943, 21.139], [4.046, 9.306, 17.468], [1.151, 2.62, 16.134], [4.063, 5.347, 19.28], [5.751, 6.66, 18.829], [7.519, 5.057, 21.42], [7.514, 3.62, 22.951], [0.464, 5.304, 19.256], [0.518, 5.059, 21.426], [0.403, 4.095, 17.522], [7.511, 5.278, 19.295], [0.358, 7.764, 18.771], [4.186, 4.157, 17.537], [2.272, 1.282, 18.869], [10.307, 4.775, 14.301], [5.871, 2.834, 17.35], [2.265, 1.223, 20.941], [2.267, 9.196, 21.14], [9.353, 1.366, 18.784], [0.601, 0.108, 19.214], [0.272, 7.553, 15.358], [0.516, -0.19, 21.426], [5.77, 1.22, 20.94], [7.548, 3.935, 17.745], [2.264, 6.474, 20.942], [2.248, 5.196, 17.384], [4.018, 5.058, 21.422], [5.824, -0.002, 17.471], [4.02, 6.424, 22.896], [4.074, 7.802, 18.854], [9.267, 9.194, 21.134], [4.019, 3.617, 22.949], [3.953, 0.033, 19.298], [5.769, 9.192, 21.134], [5.754, 1.462, 18.84], [7.551, 0.084, 19.33], [8.914, 7.936, 17.162], [0.517, 1.177, 22.901], [9.234, 5.263, 17.305], [9.18, 6.663, 18.79], [2.268, 2.471, 22.526], [0.717, 2.616, 18.832], [7.516, 8.868, 22.951], [0.515, 8.869, 22.952], [7.402, 7.852, 19.154], [2.598, 1.235, 14.242], [2.189, 6.764, 18.761], [2.267, 7.722, 22.528], [4.019, 8.866, 22.95], [0.518, 3.62, 22.954], [9.186, -0.087, 17.381], [7.518, 1.177, 22.9], [2.161, 8.465, 17.428], [4.017, 1.175, 22.895], [2.268, 3.944, 21.137], [9.267, 1.223, 20.944], [5.768, 7.72, 22.524], [9.267, 7.721, 22.524], [7.552, 2.545, 19.181], [3.1, 0.69, 16.965], [5.331, 7.994, 15.133], [3.754, 3.313, 15.761], [5.847, 5.322, 17.329], [0.159, 2.241, 13.631], [3.79, 1.62, 15.514], [4.944, 6.545, 14.633], [1.014, 1.459, 14.926], [3.896, 8.823, 15.487], [5.896, 8.033, 16.932], [9.848, 6.548, 14.299], [9.197, 2.784, 17.301], [5.99, 9.082, 13.882]]}, "run_times": ["melt and quench of 2 cells with the learned potential PET-MAD, 64 runs (158 atoms): 4,164 to 5,514 s each on 4 vCPUs (AMD EPYC).", "r²SCAN relaxation, 128 runs (158 atoms): 107 to 878 s each on 16 vCPUs (AMD EPYC, Intel Xeon).", "HSE06 single point, 4 runs (158 atoms): 490 to 1,251 s each on 16 vCPUs (AMD EPYC, Intel Xeon)."]}